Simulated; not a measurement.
{"formula": "Ra2B5O9I", "space_group": "Pnn2", "property": "point defect", "of": {"defect": "I on O's site", "site": ["O", "4c", 0.062, 0.2763, 0.418]}, "method": {"name": "r²SCAN supercell at one k-point, searched from several starting structures in PBEsol, corrected for its size, and set against HSE06's band edges", "program": "VASP 6.6.1, with our DFT code for the band edges and the permittivity, and pydefect 0.10.1 for the correction", "known_error": "This sort of defect wasn't checked systematically, but donors' levels deeper than 0.1 eV were 0.4 eV from measured ones on average, and anion vacancies' 0.6 eV; formation energies were 0.5 eV off for Schottky and Frenkel pairs, nearly all in halides, and a like calculation of neutral oxygen vacancies was 0.8 eV off."}, "notes": ["The remaining notes are on the crystal's structure and ground state.", "Nearly all the compounds of Ra from which the hull is built are copies of like elements' compounds, so a missing competing phase is likelier than usual.", "The gap in r²SCAN is typically 20 to 30% too narrow, by our tests.", "With spin–orbit coupling a gap in r²SCAN is usually too narrow, so it needn't be nearer the real one than the gap without."], "caution": "Some of these results are doubtful; see the notes after them.", "structure": {"cell": {"a": 12.027, "b": 11.881, "c": 6.745}, "sites": [["Ra", "4c", 0.0218, 0.2125, 0], ["Ra", "4c", 0.2235, 0.5451, 0.1549], ["B", "4c", 0.0477, 0.7324, 0.4697], ["B", "4c", 0.1763, 0.2963, 0.5], ["B", "4c", 0.216, 0.7156, 0.6782], ["B", "4c", 0.232, 0.8121, 0.3431], ["B", "4c", 0.2571, 0.9851, 0.1334], ["O", "4c", 0.062, 0.2763, 0.418], ["O", "4c", 0.0923, 0.7193, 0.654], ["O", "4c", 0.1212, 0.7542, 0.3134], ["O", "4c", 0.1851, 0.2625, 0.7092], ["O", "4c", 0.1997, 0.4193, 0.4837], ["O", "4c", 0.2168, 0.9342, 0.3009], ["O", "4c", 0.2417, 0.7301, 0.8853], ["O", "4c", 0.2432, 0.0989, 0.0977], ["O", "4c", 0.2326, 0.3, 0.0496], ["I", "2a", 0, 0, 0.6393], ["I", "2b", 0, 0.5, -0.1325]], "relaxed_in": "r²SCAN", "starting_structure": "a guess, made by putting other elements into a known structure and scaling its cell"}, "values": {"host_band_gap_eV": 5.35, "stable_charges": [1, 0, -1], "transition_levels": [{"charges": "+1/0", "above_valence_band_eV": 3.96, "below_conduction_band_eV": 1.39}, {"charges": "0/-1", "above_valence_band_eV": 4.61, "below_conduction_band_eV": 0.74}], "formation_energy_with_fermi_level_at_valence_band_top_eV": {"+1": 0.01, "0": 3.96, "-1": 8.57}, "formation_energy_with_fermi_level_in_mid_gap_eV": 2.68, "growth_for_these_energies": {"favours_the_defect": "most", "chemical_potentials_from_elements_at_0_K_eV": {"I": -1.9, "O": -4.32}, "in_equilibrium_with": ["the phases into which the crystal would decompose, in its place", "solid RaI₂ (structure by analogy)", "solid Ra₂B₁₀O₁₇ (structure by analogy)", "solid RaB₂O₄ (structure by analogy)", "solid B₆O from the Materials Project"]}, "opposite_growth": {"chemical_potentials_from_elements_at_0_K_eV": {"I": -1.06, "O": -2.64}, "in_equilibrium_with": ["the phases into which the crystal would decompose, in its place", "I₂ gas at 1000 K and 1 bar", "solid RaI₂ (structure by analogy)", "solid Ra₂B₁₀O₁₇ (structure by analogy)", "solid RaB₂O₄ (structure by analogy)"], "adds_to_formation_energy_eV": 0.84}, "unpaired_electrons": {"+1": 0, "0": 1, "-1": 0}, "capture_of_a_carrier": {"charge_before": 0, "captures": "hole", "zero_phonon_line_eV": 3.96, "relaxation_energy_eV": 1.82, "mean_phonon_energy_meV": 73, "huang_rhys_factor": null, "classical_barrier_to_nonradiative_capture_eV": 0.63, "emission_peak_if_radiative_eV": 2.14, "emission_width_at_300_K_eV": 0.91}}, "ground_state": {"method": "r²SCAN", "program": "our DFT code", "energy_above_hull_meV_per_atom": 8, "magnetic_order": "none"}, "notes_on_the_results": {"notes": ["Charges from +1 to −1 were calculated, in a supercell of 136 atoms whose images lie 13.5 Å apart. There, at one mean-value k-point, away from Γ, VASP relaxed 14 defect structures with PBEsol, and then, with r²SCAN, the best at each charge that the defect held. A relaxation stops, often at its first step in the second functional, once it is predicted to gain under 4 meV more in the first or 8 meV in the second, and that gain is counted. One that runs out of steps may have up to 50 meV left. The size correction (after Kumagai and Oba) uses a static permittivity of 6.8 to 7.4 by axis. Of three sites it is on the one that is lowest at a charge of +1, by 1.00 and 2.18 eV in PBEsol. Its other charges were started only there, and on another site its levels may differ. Of the nine sites that O has, only three were calculated.", "Aligned by the mean electrostatic potential, HSE06's valence-band top lies 0.50 eV below r²SCAN's, and its conduction-band bottom 0.17 eV above r²SCAN's, whose gap is 4.68 eV with the supercell's settings. These values leave out spin–orbit coupling, which narrows the ground state's gap by 0.15 eV. Unless it is said below, a deep level stays put while those edges move, so its depth changes by that edge's shift.", "At a charge of +1, it has 1 B at 2.19 Å, where O had 2 B at 1.37 to 1.50 Å (of which 1 B is now 3.02 Å away), and lies 1.8 Å off the site, and one O atom has moved 1.1 Å away from the defect's site. At a charge of 0, with one unpaired electron and 64% of the atoms' spin on one B, it has 2 B at 2.58 to 3.12 Å and 2 Ra at 3.29 to 3.41 Å, where O had 2 B at 1.37 to 1.50 Å, and lies 2.0 Å off the site, and one O atom has moved 1.1 Å away from the defect's site. At a charge of −1, it has 6 O at 3.04 to 3.78 Å, 4 B at 3.39 to 3.71 Å, 4 Ra at 3.46 to 3.59 Å and 1 I at 3.81 Å, where O had 2 B at 1.37 to 1.50 Å, 2 O at 2.34 to 3.72 Å, 1 Ra at 2.96 Å and 1 I at 3.68 Å (of which 1 B is now 4.35 Å away), and lies 3.2 Å off the site, and one I atom has moved 2.2 Å away from the defect's site.", "These energies put the crystal 8 meV per atom above its competing phases of other formulas, which is within the functional's error, so it is taken as level with them, which narrows the chemical potentials' range or fixes them.", "At a charge of 0 the defect can capture a hole from the valence-band top, which frees 3.96 eV. The atoms then move, by 5.7 amu^½ Å in mass-weighted distance, and give 1.82 eV to phonons, so the emission peaks at 2.14 eV. Of that relaxation, 0.28 eV is the correction for the cell's size, mostly for the ions' polarisation beyond it. The motion and its forces are only those within the cell. By the forces that set off that motion, the phonons' mean energy is 73 meV, and so the Huang–Rhys factor is 25. That makes the band 0.85 eV wide at half its height in the cold, and 0.91 eV at 300 K. The two states' parabolas cross 0.63 eV up, which is the classical barrier to capture without light. Any error in HSE06's gap passes into these energies. Stiff modes rule the phonons' mean energy, and far softer ones the atoms' motion, so that Huang–Rhys factor can't be trusted. The hole is taken from its band's edge, though by this method it first traps itself in this crystal, by 0.87 eV, which would lower the zero-phonon line by as much. In our tests in GaN, this method's emission peaks were 0.15 to 0.9 eV too low.", "At a charge of −1 at least one starting structure didn't settle, or rearranged the whole cell, and is left out.", "I₂ and O₂ are taken as no richer than at 1000 K and 1 bar, and all else is at 0 K. The supercell's shape and volume were held, and the strain around this I reaches its images, so the formation energies may be too high or too low.", "At a charge of 0 and −1 it has moved so far that it is really an interstitial beside a vacancy. Only the nearest neighbours are listed, so longer bonds may be left out. HSE06 often makes so wide a gap too narrow, by a few tenths of an eV or, in the widest, by over 2 eV, so levels may lie further from one edge or both than is given, and one just inside the true gap may be missed. The edges' error also passes into the formation energies of charged states, and of those with a shallow or localised carrier.", "The remaining notes are on the crystal's structure and ground state.", "The crystal's relaxation moved far from the starting structure.", "The ground state's band edges weren't searched for again with spin–orbit coupling, so its gap with that may be too wide."]}, "run_times": {"this_property": ["Our DFT code, r²SCAN single point (68 atoms, 12 k-points): 42 s on 16 vCPUs (Intel Xeon).", "Our DFT code, HSE06 single point with band energies (68 atoms, 4 k-points, bands at 1 k-point): 6.4 min on 32 vCPUs (Intel Xeon).", "Our DFT code, r²SCAN single point with band energies (68 atoms, 45 k-points, bands at 4 k-points): 2.2 min on 16 vCPUs (Intel Xeon).", "Our DFT code, r²SCAN DFPT Γ-point phonons, permittivity and Born charges with their ground state (68 atoms, 12 k-points, 96-point k-mesh for the field's response in a reduced basis): 90 min on 32 vCPUs (Intel Xeon).", "pydefect, finite-size charge corrections, 18 runs: 2 to 3 s each on 4 vCPUs, summing to 41 s.", "Its runs, timed or not, include those on the perfect crystal, and any on an element, but not those behind its hull of competing phases."]}}